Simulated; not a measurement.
{"formula": "Ca3AuZn8", "space_group": "R3m", "property": "plasma frequency and Fermi velocity", "method": {"name": "r²SCAN", "program": "The DFT code and BoltzTraP2 26.3.1", "known_error": "In our tests on 28 metals, its plasma frequencies missed the measured ones by 13% in the median and were mostly too high, most of all in the magnets Fe and FeSn, at 1.7 and 2.6 times the measured."}, "notes": ["BoltzTraP2 interpolated the bands from 663 irreducible k-points. The sums over the Fermi surface are at 300 K, without spin–orbit coupling. The plasma frequency is Drude's, unscreened. All electrons are taken to have one mean free path λ, which isn't calculated. Correlations that make electrons heavier are left out."], "structure": {"cell": {"a": 5.341, "c": 26.451}, "sites": [["Ca", "3a", 0, 0, 0], ["Ca", "3a", 0, 0, 0.1273], ["Ca", "3a", 0, 0, 0.5102], ["Au", "3a", 0, 0, 0.6296], ["Zn", "3a", 0, 0, 0.3154], ["Zn", "3a", 0, 0, 0.8181], ["Zn", "9b", 0.1672, 0.8328, 0.3977], ["Zn", "9b", 0.1673, 0.8327, 0.9005]], "relaxed_in": "r²SCAN", "starting_structure": "a calculated one from the Alexandria database"}, "values": {"plasma_frequency_eV": 4.39, "rms_fermi_velocity_1e5_m_per_s": 6.14, "resistivity_times_mean_free_path_1e-16_ohm_m2": 16.4, "lowest_plasma_frequency_eV": 4.38, "highest_plasma_frequency_eV": 4.39, "resistivity_times_mean_free_path_along_best_axis_1e-16_ohm_m2": 16.3, "resistivity_times_mean_free_path_along_worst_axis_1e-16_ohm_m2": 16.5}, "ground_state": {"method": "r²SCAN", "program": "dft", "energy_above_hull_meV_per_atom": 108, "magnetic_order": "none"}, "notes_on_the_results": {"notes": ["The plasma frequency is 4.39 eV in the ab plane and 4.38 along c, with a root mean square of 4.39. On their own k-mesh, these sums have 0.35 states per eV and atom at the Fermi level.", "The resistivity times λ is 16.5 × 10⁻¹⁶ Ω m² in the ab plane and 16.3 along c, with a harmonic mean of 16.4."]}, "run_times": {"this_property": ["r²SCAN single point with band energies (12 atoms, 242 k-points, bands at 48 k-points): 36 s on 4 vCPUs (Intel Xeon).", "r²SCAN single point with band energies, 6 runs (12 atoms, 242 k-points): from 21 s (bands at 98 k-points) to 92 s (bands at 663 k-points) on 16 vCPUs (Intel Xeon), summing to 5.5 min.", "BoltzTraP2, band interpolation and Boltzmann transport, 4 runs (12 atoms, 6 bands): from 4 s (48 irreducible k-points) to 8 s (663 irreducible k-points) on 4 vCPUs, summing to 23 s.", "Together these used 92 vCPU-minutes."]}}